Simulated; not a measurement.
{"property": "binding of a point defect to a dislocation", "host": "ZnTe", "host_structure": "zinc-blende", "dislocation": "perfect screw dislocation", "burgers_vector": "1/2⟨110⟩, 4.32 Å long", "line": "⟨110⟩", "form": "another bonding, which relaxed from the start 'glide set, reconstructed with a double period'", "defect": "interstitial Li", "series": ["Interstitials at the perfect screw dislocation (glide set) in ZnTe, by defect", "Interstitial Li at the dislocations of ZnTe, by dislocation"], "definition": "The defect's energy in the perfect crystal less that at its best place found at the core, each over the same cell without it, so that a positive value means attraction. The defect is defined by the atoms added and removed, and may take any shape. The main value has the Fermi level at the middle of each method's own gap, and on each side the charge that HSE06 makes stable there, among those found. The cores' own bands keep their filling.", "cell": "A periodic cell of 576 atoms, 17.3 Å long along the line, has two straight dislocations of opposite sign. Each lies 21 Å from the nearest other, and the cell was strained to cancel its mean stress, except along the line. They were begun undissociated, and the cell is too small for widely split partials. One dislocation takes the defect.", "method": "Plane-wave PAW DFT in our DFT code, at 0 K, with no vibrations or spin–orbit coupling. Every run has a cutoff of 330 eV (the middle of its fade, and below the program's default for many elements), with our DFT code's larger frozen core for Te, and Gaussian smearing of 0.01 eV. r²SCAN relaxed the structures, at its own lattice. The values in HSE06 and a dielectric-dependent r²SCAN hybrid (12.7% exact exchange, which is 1/ε∞ in r²SCAN) are single points on those. Each supercell's energy follows our DFT code's search for lower electronic states, magnetic ones included. The reference is a perfect supercell of 576 atoms with the same length along the line. Forces are under 0.02 eV/Å, at the k-point (¼, ¼, ¼). Charged cells have Kumagai and Oba's correction, with r²SCAN's static permittivity (a mean of 10.5), and the two cells are aligned by the potential at the atoms farthest from the cores. A charge counts only where our own test finds its carriers bound to the defect, and not spread through the cell or along a core. A carrier that only a hybrid's own relaxation would trap is missed.", "search": "At the core the learned potential PET-MAD made 96 relaxations, from unlike hollows and other places and from random leaps. At each charge of the main search another learned potential relaxed 76 starts. In 128 more in all, the interstitial had changed places with a near atom. DFT relaxed 24 structures: the lowest of those, and at other charges its own lowest and some with a bond opened. The perfect crystal was searched likewise, with 11 in DFT.", "known_errors": "This kind of calculation missed its small check against measurements. In Si, r²SCAN binds neutral O 44% and neutral B 90% more strongly than measured, and neutral Au 53% more weakly, though measurements average over sites. A weaker check of sites, mostly against images of nitride alloys, passed with 9 of 10: in eight cases in GaN, AlN and diamond (four from one experiment) r²SCAN puts the solute on the observed side of the core, as its size alone would, and in GaN it picks the dislocation that gathers more Al, but not the one that gathers more Mg. Binding energies in other hosts, and the charge levels, are unchecked. In 15 repeats, a cell with 1.8 times the atoms changed r²SCAN's binding by 0.025 eV (3%) on average, and by up to 0.08 eV (20%) for a charged dopant in GaAs. In 5, a longer line changed it by 0.016 eV (1%) on average. In 29 random cases, two searches from different seeds, one twice as wide and neither with exchanges of atoms, gave main values within 0.05 eV in 25. For a vacancy and an interstitial in SiC they differed by 0.6 and 0.7 eV (19 and 66%). In 6 cases the energy at some charge differed by over 0.1 eV, so the other charges and the levels are less sure. On 67 bindings in 14 semiconductors, r²SCAN in VASP differed by 0.024 eV (2%) on average, and at most by 0.18 eV (43%), for Cu in InP. That leaves out five in which VASP ended in another spin state, and those in which it gave no value. In 58 tests of r²SCAN, PBEsol and RPBE on small cells, these settings gave forces within 0.5% of those at 600 eV with the default cores.", "doubts": ["Some of these results are doubtful; see the notes after them."], "charge": {"at_the_core": 1, "in_the_perfect_crystal": 1}, "binding_energy_eV": {"r²SCAN": 0.46, "HSE06": 0.44, "dielectric-dependent r²SCAN hybrid": 0.49}, "agreement": "All find attraction. They span 0.05 eV, or 11% of their mean size.", "by_charge": {"+3": {"r²SCAN at the core": "leaves holes in a band", "r²SCAN in the perfect crystal": "leaves holes in a band"}, "+1": {"r²SCAN at the core": "4 Te + 4 Zn at 2.73–3.20 Å, 0.0 μB", "r²SCAN in the perfect crystal": "4 Zn + 6 Te at 2.78–3.06 Å, 0.0 μB", "binding_eV": {"r²SCAN": 0.46, "HSE06": 0.44}}, "0": {"r²SCAN at the core": "4 Te + 4 Zn at 2.72–3.19 Å, 1.0 μB", "r²SCAN in the perfect crystal": "4 Te + 1 Zn at 2.56–2.79 Å, 1.0 μB, and metastable, as freeing carriers to a band gains 0.45 eV"}, "−1": {"r²SCAN at the core": "4 Te + 1 Zn at 2.71–3.11 Å, 0.0 μB", "r²SCAN in the perfect crystal": "4 Te + 1 Zn at 2.62–2.77 Å, 0.0 μB", "binding_eV": {"r²SCAN": 2.03, "HSE06": 1.95}}, "−3": {"r²SCAN at the core": "changes the other dislocation's bonds, probably by passing carriers to it", "r²SCAN in the perfect crystal": "leaves electrons in a band"}}, "charge_levels": {"about": "Transitions between the charges that count, in eV above the perfect crystal's valence edge, so with no shallow, hydrogen-like ones. HSE06 has only the charges that r²SCAN makes stable, or nearly so, in or near its gap, at the core or in the crystal. The core's are given only within the window in which the clean core stays neutral, as judged by the clean array's bands and by opening or forming a bond to trap two carriers, with like trials of one. Here it's narrowed by a deeper trap, which separate runs found by relaxing a guest's charged form without the guest.", "r²SCAN": {"crystal's_gap": 1.8, "in_the_perfect_crystal": "none found", "window": [0.12, 1.45], "at_the_core": {"+1/−1": 1.03}, "binding_eV_with_the_Fermi_level_at_the_window's_ends": [0.46, 1.3]}, "HSE06": {"crystal's_gap": 2.24, "in_the_perfect_crystal": {"+1/−1": 2.17}, "window": [0.3, 1.84], "at_the_core": {"+1/−1": 1.42}, "binding_eV_with_the_Fermi_level_at_the_window's_ends": [0.44, 1.29]}}, "by_place": {"about": "r²SCAN's binding at each unlike place that it relaxed, with the charge +1 there and in the perfect crystal.", "columns": ["x from the core's middle (Å)", "y", "the clean site's volume (% over the crystal's)", "nearest atoms", "binding (eV)"], "rows": [[4.8, 0.6, -0.4, "4 Te + 4 Zn at 2.73–3.20 Å", 0.46], [3.4, -2.0, 1.0, "5 Te + 4 Zn at 2.65–3.27 Å", 0.44], [5.4, -1.6, -1.0, "4 Te + 3 Zn at 2.61–3.15 Å", 0.42], [4.6, 0.8, -0.1, "4 Te + 4 Zn at 2.74–3.31 Å", 0.4], [1.6, -1.6, 3.7, "4 Te + 3 Zn at 2.59–3.10 Å", 0.32]]}, "structures_in_r²SCAN": {"about": "Of the main states. Atoms are given in Å from the guest, with z along the line, and at the core y normal to {111}. The crystal's nearest neighbours are 2.65 Å apart. An interstitial's clean site is the six nearest atoms of the clean cell. A Löwdin charge depends on its basis, and suits only a comparison of the two places.", "clean_core": {"period_ang": 4.32, "in_8.65_ang_of_line": {"rings_of_3_4_5_or_7_atoms": {}, "atoms_without_their_four_usual_neighbours": {"Te bonded to 3 Zn": 2, "Zn bonded to 3 Te": 2}}, "shortest_and_longest_bonds_ang": {"Zn–Te": [2.5, 2.8]}, "least_and_greatest_bond_angle_deg": [86, 134]}, "at_the_core": {"ang_from_the_core's_middle": 4.9, "clean_site's_Voronoi_volume_percent_over_the_crystal's": -0.4, "electron's_potential_energy_at_the_clean_site_over_the_far_atoms'_eV": 0.13, "nearest_atoms": "4 Te + 4 Zn at 2.73–3.20 Å", "host_atoms_that_moved_over_0.3_bonds": 2, "Lowdin_charge_e": 0.58, "moment_added_to_the_cell_muB": 0.0, "charge_correction_eV": 0.06, "atoms": ["Li 0.00 0.00 0.00", "Te -0.45 -1.56 -2.19", "Te -0.44 -1.54 2.25", "Zn 1.99 -0.63 -2.14", "Zn -2.67 -0.53 1.26", "Te 1.73 2.06 -1.45", "Zn 1.97 -0.53 2.34", "Zn 0.47 3.04 0.82", "Te -2.10 2.13 1.14", "Te 3.21 -1.40 0.09", "Te 1.76 2.10 2.88", "Te -3.91 -1.33 -0.90", "Te -2.03 2.04 -3.30", "Zn -0.40 -4.08 1.67", "Zn -1.86 -0.57 -4.14", "Zn -3.30 3.01 -1.04", "Zn 0.45 2.98 -3.56"]}, "in_the_perfect_crystal": {"nearest_atoms": "4 Zn + 6 Te at 2.78–3.06 Å", "host_atoms_that_moved_over_0.3_bonds": 0, "Lowdin_charge_e": 0.57, "moment_added_to_the_cell_muB": 0.0, "charge_correction_eV": 0.07, "atoms": ["Li 0.00 0.00 0.00", "Zn -2.62 -0.93 0.00", "Zn 1.32 -0.93 -2.26", "Zn 0.01 2.78 0.00", "Zn 1.32 -0.93 2.27", "Te -2.48 1.76 0.00", "Te -1.24 -1.76 -2.15", "Te 1.25 1.76 -2.15", "Te -1.24 -1.76 2.16", "Te 1.25 1.76 2.16", "Te 2.50 -1.76 0.00"]}}, "notes_on_the_results": {"doubts": ["Atoms over two bonds from the defect moved by up to 1.3 Å, so the core has shifted or been rebuilt, and the value holds for one defect in each 17 Å of line."]}, "run_times": ["r²SCAN relaxation of the host alone in the dipole's cell, with a search for lower electronic states, in our DFT code (576 atoms): 56 s on one H100.", "a search of a defect's sites and shapes, with the learned potential PET-MAD, 2 runs (576 atoms): 182 to 384 s each on 16 vCPUs (AMD EPYC 9755, Intel Xeon).", "r²SCAN relaxation of the defect in the dipole's cell, with a search for lower electronic states, in our DFT code, 24 runs (577 atoms): 57 to 365 s each on one H100.", "relaxations with a learned potential, and not DFT, 14 runs (577 atoms): 4 to 26 s each on one shared H100.", "r²SCAN relaxation of the host after the guest has left, in the dipole's cell, with a search for lower electronic states, in our DFT code, 7 runs (576 atoms): 56 to 82 s each on one H100.", "HSE06 single point of the defect in the dipole's cell, with a search for lower electronic states, in our DFT code, 2 runs (577 atoms): 137 to 138 s each on one H100.", "HSE06 single point of the host alone in the dipole's cell, with a search for lower electronic states, in our DFT code (576 atoms): 124 s on one H100.", "r²SCAN relaxation of carriers that the clean core traps, in the dipole's cell, with a search for lower electronic states, in our DFT code, 8 runs (576 atoms): 65 to 171 s each on one H100.", "HSE06 single point of carriers that the clean core traps, in the dipole's cell, with a search for lower electronic states, in our DFT code (576 atoms): 128 s on one H100.", "dielectric-dependent r²SCAN hybrid single point of the defect in the dipole's cell, with a search for lower electronic states, in our DFT code (577 atoms): 196 s on one H100.", "dielectric-dependent r²SCAN hybrid single point of the host alone in the dipole's cell, with a search for lower electronic states, in our DFT code (576 atoms): 191 s on one H100.", "r²SCAN relaxation of the host alone in the perfect supercell, with a search for lower electronic states, in our DFT code (576 atoms): 49 s on one H100.", "r²SCAN relaxation of the defect in the perfect supercell, with a search for lower electronic states, in our DFT code, 11 runs (577 atoms): 54 to 89 s each on one H100.", "HSE06 single point of the defect in the perfect supercell, with a search for lower electronic states, in our DFT code, 2 runs (577 atoms): 135 to 138 s each on one H100.", "HSE06 single point of the host alone in the perfect supercell, with a search for lower electronic states, in our DFT code (576 atoms): 127 s on one H100.", "dielectric-dependent r²SCAN hybrid single point of the defect in the perfect supercell, with a search for lower electronic states, in our DFT code (577 atoms): 193 s on one H100.", "dielectric-dependent r²SCAN hybrid single point of the host alone in the perfect supercell, with a search for lower electronic states, in our DFT code (576 atoms): 191 s on one H100."]}